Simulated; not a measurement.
{"formula": "Li2Ni3GaO8", "space_group": "C2/m", "property": "effective masses", "method": {"name": "r²SCAN+U without spin–orbit coupling or phonons, as the bare bands' conductivity masses, averaged over each edge's carriers at 300 K", "program": "The DFT code and BoltzTraP2 26.3.1", "known_error": "We have no test on magnets, whose masses depend strongly on the functional and the U."}, "notes": ["A carrier's mass is the harmonic mean over directions.", "The distance to the next band is the least at one k-point, among the states within 0.1 eV of the edge.", "A density-of-states mass is that of one band with both spins which would hold as many carriers.", "The moments are held in their order, which a real crystal may have lost at 300 K. Another order, even of nearly the same energy, can halve or double a heavy mass.", "These masses can depend strongly on the U, and with the same U two codes differed by a quarter in one of our tests. Real carriers in such a crystal may hop as small polarons, which are left out.", "Coordinates of k are in the reciprocal axes of the conventional cell.", "The remaining notes are on the crystal's structure and ground state.", "In our tests on oxides, the gap in r²SCAN with a U missed measured ones by 0.5 eV on average, and was about as often too wide as too narrow.", "r²SCAN+U can choose the wrong magnetic order, or give one to a crystal that really has none.", "With a U, an order of the d orbitals can distort a crystal far more than it really does."], "caution": "Some of these results are doubtful; see the notes after them.", "structure": {"cell": {"a": 9.987, "b": 5.606, "c": 5.686, "beta": 124.41}, "sites": [["Li", "4i", 0.3875, 0, 0.1284], ["Ni", "2a", 0, 0, 0], ["Ni", "4f", 0.25, 0.25, 0.5], ["Ga", "2c", 0, 0, 0.5], ["O", "4i", 0.241, 0, 0.7111], ["O", "4i", 0.2531, 0, 0.2855], ["O", "8j", 0.0233, 0.2278, 0.2639]], "relaxed_in": "r²SCAN+U (U = 2.4 eV on Ni)", "starting_structure": "a calculated one, made by putting other elements into a structure from the Materials Project or the Crystallography Open Database and relaxing it with the learned potential PET-OMat"}, "values": {"electron_mass_mₑ": 0.96, "electron_masses_by_direction_mₑ": {"at 13° from the normal to the bc plane": 0.88, "along b": 0.99, "at 13° from c": 1.0}, "electron_density_of_states_mass_mₑ": 0.79, "effective_density_of_conduction_states_at_300_K_per_cm3": 1.7e+19, "conduction_bottom_at": "zone-boundary point k = (1, 0, 0)", "distance_to_the_next_conduction_band_of_its_spin_eV": 0.1, "distance_to_the_conduction_bottom_of_the_other_spin_eV": 0.02, "hole_mass_mₑ": 1.9, "hole_masses_by_direction_mₑ": {"at 25° from [101]": 1.1, "along b": 2.3, "at 11° from [10−1]": 5.2}, "hole_density_of_states_mass_mₑ": 1.4, "effective_density_of_valence_states_at_300_K_per_cm3": 4.3e+19, "valence_top_at": "Γ", "distance_to_the_next_valence_band_of_its_spin_eV": 0.86, "distance_to_the_valence_top_of_the_other_spin_eV": 0.95}, "ground_state": {"method": "r²SCAN+U", "program": "dft", "energy_above_hull_meV_per_atom": 13, "magnetic_order": "ferromagnetic"}, "notes_on_the_results": {"notes": ["The gap of these bands, 0.48 eV, is well under HSE06's, 1.75, but HSE06 can overstate the gaps of such compounds, so either may be the nearer.", "The real crystal may be a metal, without these band edges.", "The remaining notes are on the crystal's structure and ground state.", "The crystal's relaxation began in space group R-3m with 14 atoms in the primitive cell, and didn't keep that symmetry."]}, "run_times": {"this_property": ["r²SCAN+U single point with band energies, 5 runs (14 atoms, 300 k-points, spin-polarised): from 22 s (bands at 114 k-points) to 39 s (bands at 257 k-points) on 16 vCPUs (Intel Xeon), summing to 2.8 min.", "BoltzTraP2, band interpolation and Boltzmann transport (14 atoms, 6 bands, 632 irreducible k-points): 11 s on 4 vCPUs (AMD EPYC).", "Together these used 45 vCPU-minutes."]}}